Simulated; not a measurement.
{"formula": "SrPd2Si2", "space_group": "I4/mmm", "property": "surface energy and work function", "of": {"face": "(1 0 1)", "terminations": ["Sr, with Pd at 0.99 Å beneath it as cut", "Pd, with Si at 0.49 Å beneath it as cut"]}, "method": {"name": "r²SCAN on a slab", "program": "dft", "known_error": "In our r²SCAN tests, work functions were 0.2 eV too low on average and up to 0.7 (37 faces of 16 crystals), and five elements' mean surface energies within 21% of measurement; compounds' are untested."}, "notes": ["The surface stress is rough: in our test on one face of a metal, it went from 0.8 to 1.9 N/m with the mesh and the thickness.", "The cut breaks 17.1 Sr–Pd (3.29 Å), 17.1 Sr–Si (3.30 Å), 8.6 Pd–Pd (3.05 Å) and 8.6 Pd–Si (2.48 Å) bonds per nm², for the two new faces together.", "The slab's two sides differ, so its energy and stress are their means, and any pair of numbers is in the order of the terminations.", "The slab is bare and stoichiometric. A learned potential (PET-OMat) chose its cut and starting positions, from which r²SCAN relaxed it, with its middle held. A reconstruction may have been missed, and no other thickness was tried."], "values": {"mean_surface_energy_J_per_m2": 1.17, "work_function_eV": [1.87, 4.92], "mean_tensile_surface_stress_averaged_over_directions_N_per_m": 1.0, "outer_atoms_move_out_from_slab_middle_A": [{"Sr": -0.09}, {"Pd": -0.34}]}, "structure": {"cell": {"a": 4.313, "c": 9.949}, "sites": [["Sr", "2a", 0, 0, 0], ["Pd", "4d", 0, 0.5, 0.25], ["Si", "4e", 0, 0, 0.3733]], "relaxed_in": "r²SCAN", "starting_structure": "a calculated one from the Materials Project", "slab": {"atoms": 20, "thickness_A": 15.8, "surface_cell": {"a": 4.31, "b": 5.84, "gamma": 111.7}}}, "ground_state": {"method": "r²SCAN", "program": "dft", "energy_above_hull_meV_per_atom": 0, "magnetic_order": "none"}, "notes_on_the_results": {"notes": ["Another cut of this face gives 1.09 J/m²."]}, "run_times": {"this_property": ["The learned potential PET-OMat, first guess at the structure, which DFT may not use (5 atoms): 11 s on 4 vCPUs (AMD EPYC).", "The learned potential PET-OMat, screening and relaxations of candidate slabs, 3 runs (at most 112 atoms): from 25 s (1 face) to 2.6 min (13 faces) on 16 vCPUs, summing to 3.5 min.", "r²SCAN relaxation in a fixed cell, 5 runs (cell with vacuum): from 13 s (15 atoms, 81 k-points, 4 steps) to 59 s (40 atoms, 35 k-points, 5 steps) on 16 vCPUs (AMD EPYC), summing to 3.4 min.", "r²SCAN single point, 6 runs: from 18 s (10 atoms, 1,134 k-points) to 94 s (40 atoms, 70 k-points, cell with vacuum) on 16 vCPUs (AMD EPYC), summing to 4.9 min.", "r²SCAN single point, 4 runs: from 34 s (5 atoms, 2,366 k-points) to 60 s (5 atoms, 2,275 k-points) on 4 vCPUs (AMD EPYC), summing to 2.9 min.", "Together these used 3.4 vCPU-hours.", "These runs were for 5 cuts of its faces together."]}}